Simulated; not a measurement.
{"step": "Ru(CH2CHCH2)2(cod)* → Ru(cyclo[CCH2CH2CHCHCH2CH2CH])(CH2CHCH2)2* + H*", "covered_by": "NH*, 12 in the cell, or 7.5 a nm²", "abbreviations": {"cod": "1,5-cyclooctadiene, C8H12"}, "face": "Ru(0001)", "about": "Part of a network of reactions for the thermal atomic layer deposition of Ru on itself. The slab was cut from the crystal at rev-vdW-DF2's lattice (a = 2.711, c = 4.276 Å), and is 6.4 Å thick, with its lowest 50% of atoms held. In rev-vdW-DF2's tests of this slab with Cl, CO and an adatom, a finer k-mesh than the energies' moved an energy of adsorption by up to 0.01 eV (0.5%), a wider cell (where the site was the same) by 0.01 eV (0.6%), and more held layers by 0.07 eV (3.3%), where the percentages are of those energies' mean size.", "method": "Plane-wave PAW DFT in our DFT code. rev-vdW-DF2 made the structures and vibrations, from starts that learned potentials proposed, and r²SCAN+rVV10, optB88-vdW and RPBE are single points on those structures. optB88-vdW is close kin to rev-vdW-DF2, so their agreement shows little. RPBE has no dispersion, so it binds large fragments too weakly, to the slab and to each other. A star marks what is adsorbed. Energies are electronic, with no zero-point energy unless they say so. PET-MAD ran with D3 dispersion. The slab is Ru100, with its lowest 50 atoms held, in a cell of 1.59 nm² by 27.5 Å, with a dipole correction. Its k-mesh is 2×2 shifted for structures and 3×3 shifted for energies, which are extrapolated from a Gaussian smearing of 0.2 eV. Each energy had a search for lower electronic states. rev-vdW-DF2's also tested for a magnet, and the other methods have spin only where it found one. In a bond or a structure the slab's atoms are marked (s) and the layer's (l), and z is from the slab's highest atom under the layer alone. Atoms count as bonded within 1.22 times the sum of their covalent radii plus 0.1 Å, and hollows of different stacking aren't told apart. Wavenumbers are with the slab held still, so by the reduced mass the stretch of a bond to one of its atoms is too low, by up to about half where that atom is much the lighter. The layer is held still too, so the stretch of a heavy atom's bond to one of its light atoms can be several times too low. The layer's copies are spectators, and whatever the equation names is added to them. Every structure has that same count, which stay whole on the slab but are arranged anew, and its energy is taken against the layer alone, as its own search arranged it, which needn't be the lowest way. What is added can squeeze the spectators into the rest of a small cell, which can cost more than on a wide face at this coverage. Only a metal atom that is added, bare or in a complex, may bond to spectators, and not if one of its ligands is their like. Any other bond to one counts as another species, and so as another step. Whether such a layer would form, or last at a process's temperature, isn't tested here. Each reactant and product is at its lowest found, in a cell of its own with the whole layer. But Ru(CH2CHCH2)2(cod)* was sought by landing the free molecule, so a lower form may lie behind a barrier. A path may pass through such a form, and the values still count from the given one.", "the_layer_alone_in_rev-vdW-DF2": {"copies_by_their_bonds": {"N to 3 Ru": 12}}, "search": "The learned potential PET-MAD began 18 scans and 40 guesses with the bonds half made, tried tops in 96 further arrangements of the spectators, and refined the lowest. DFT tried 3 of its lowest paths, and a lower one may exist. Moves between sites, of the spectators too, are taken to be faster than the step.", "known_errors": ["Against 15 barriers of small molecules on Ru, Rh, Ir and NiAl, derived from measurements (three are those of functionals that match molecular beams, one of them RPBE), the mean absolute error was 0.41 eV (46% of the mean size) in rev-vdW-DF2, 0.50 (55%) in r²SCAN+rVV10, 0.35 (39%) in optB88-vdW and 0.16 (18%) in RPBE. On average rev-vdW-DF2 put the 7 from the gas 0.56 eV (77%) too low, the 5 splittings on the surface 0.29 eV (31%) too low and the 3 recombinations 0.28 eV (22%) too high. In rev-vdW-DF2, 29 differences between them of over 0.2 eV (0.87 on average) were 58% off, and 86% had the right sign. So rev-vdW-DF2 missed our pass mark (0.2 eV and 25%, with differences under 50% off and 85% right in sign). RPBE met it. Trends between faces are barely tested. No measured case had a halogen, a precursor or a large ligand, or was on Mo or a silicide.", "In all 26 whole reactions that were checked against tabulated enthalpies (of metal halides, carbonyls and RuO₄), all four methods put the way from the gaseous precursor to the film too far uphill, by a mean 1.6 to 1.9 eV a molecule (47% to 57% of the mean size). Their spread doesn't show this error, and how it's shared among the steps is unknown.", "That check is of clean faces. Among spectators only two values were checked, water's binding among O on Ru and CO's barrier to burning among O on Rh (with 0.44 of a layer, against the measured 0.5), and the mean absolute error was 0.18 eV (20% of the mean size) in rev-vdW-DF2, 0.33 (37%) in r²SCAN+rVV10, 0.18 (21%) in optB88-vdW and 0.27 (30%) in RPBE. These are too few for a pass.", "A lower arrangement may exist. A fragment that is no step's reactant has seldom had such a start.", "Of 161 random states and tops on covered faces, a search twice as long from another seed found one lower by over 0.1 eV for 29 (18%), by 1.12 eV at most, and only a higher one for 25. It found one for 1 of the 2 that had none.", "In 14 random cases with no spin in the narrower cells, VASP's r²SCAN+rVV10 gave the saddles' heights over their two ends within 0.008 eV of this program's on average (1.0% of their mean size), and 0.04 eV at worst."], "outcome": "The top is a saddle that was converged on DFT's forces, with a negative curvature along its mode. DFT relaxations from its two sides gave the structures before and after it. Those could stop at 0.05 eV/Å, so either may be a shelf and no true minimum.", "top_above_the_reactants_eV": {"covered": {"rev-vdW-DF2": 1.28, "r²SCAN+rVV10": 1.21, "optB88-vdW": 1.47, "RPBE": 2.29, "range": "1.08 eV, 69% of their mean size (0.26 eV without RPBE)"}, "clean": {"rev-vdW-DF2": 0.7, "r²SCAN+rVV10": 0.66, "optB88-vdW": 0.84, "RPBE": 1.2}}, "top_above_the_free_molecule_eV": {"covered": {"rev-vdW-DF2": 0.47, "r²SCAN+rVV10": 0.13, "optB88-vdW": 0.41, "RPBE": 2.77, "range": "2.64 eV, 279% of their mean size (0.34 eV without RPBE)", "signs": "agree"}, "clean": {"rev-vdW-DF2": -0.77, "r²SCAN+rVV10": -1.22, "optB88-vdW": -0.61, "RPBE": 1.68}}, "rise_of_the_top_from_the_clean_face_eV": {"rev-vdW-DF2": 1.23, "r²SCAN+rVV10": 1.35, "optB88-vdW": 1.02, "RPBE": 1.08, "range": "0.33 eV, 28% of their mean size (0.33 eV without RPBE)", "signs": "agree"}, "rates": {"about": "By transition-state theory, at kT/h over the highest in free energy of the top and the two sides, with no tunnelling, diffusion or count of equivalent paths. Where two fragments meet, a constant is per site, and is to be multiplied by both coverages. The adsorbate's atoms vibrate harmonically on a rigid slab, with imaginary modes and those under 50 cm⁻¹ raised to that, which understates the entropy of what is loosely bound. They leave out the layer's own vibrations and the entropy of its arrangements. The products apart have no energy here, so no rise to them is counted.", "°C": [200, 300, 400], "forward": {"rev-vdW-DF2_zero_point_change_to_the_top_eV": -0.26, "rev-vdW-DF2_prefactor_over_the_top_at_300_°C_per_s": "2.7e+12", "log10_rate_constant_per_s": {"rev-vdW-DF2": [1.4, 3.4, 4.8], "r²SCAN+rVV10": [2.2, 4.1, 5.4], "optB88-vdW": [-0.5, 1.8, 3.4], "RPBE": [-9.3, -5.4, -2.7], "range": [11.5, 9.5, 8.1], "range_without_RPBE": [2.7, 2.3, 2.0]}}, "from_the_gas": {"about": "Of an ideal gas that is trapped at every collision, and then either leaves or takes this step, on 15 sites a nm². It assumes a free way to where the path begins, which may be a ready hole in the layer, so the real chance may be orders of magnitude lower.", "collisions_per_site_and_s_at_10_Pa": [4700.0, 4300.0, 4000.0], "log10_chance_per_collision_if_the_way_in_is_free": {"rev-vdW-DF2": [-7.7, -7.0, -6.5], "r²SCAN+rVV10": [-4.1, -4.1, -4.0], "optB88-vdW": [-7.0, -6.5, -6.1], "RPBE": [-32.2, -27.3, -23.8], "range": [28.1, 23.2, 19.8], "range_without_RPBE": [3.6, 2.9, 2.5]}}}, "in_rev-vdW-DF2": {"apart": {"Ru(CH2CHCH2)2(cod)*": "no bond to the slab"}, "along_the_path": {"before": {"eV_against_the_top_on_the_structures_mesh": -1.43, "parting_C28–H29_Å": 1.1, "bonded": "no bond to the slab"}, "top": {"eV_against_the_top_on_the_structures_mesh": 0.0, "parting_C28–H29_Å": 1.81, "bonded": "H to 1 Ru; C to 1 Ru; H to 2 Ru"}, "after": {"eV_against_the_top_on_the_structures_mesh": -0.19, "parting_C28–H29_Å": 2.61, "bonded": "H to 1 Ru; C to 1 Ru; H to 3 Ru"}}, "at_the_top": {"bonds_to_the_slab_Å": {"H27–Ru(s)": [1.93], "C28–Ru(s)": [2.48], "H29–Ru(s)": [1.78, 1.95]}, "own_bonds_Å": {"Ru1–C2": 2.26, "Ru1–C5": 2.16, "C2–C5": 1.42, "Ru1–C7": 2.21, "C5–C7": 1.42, "Ru1–C10": 2.19, "Ru1–C13": 2.17, "C10–C13": 1.42, "Ru1–C15": 2.29, "C13–C15": 1.41, "Ru1–C18": 2.23, "Ru1–C20": 2.19, "C18–C20": 1.41, "C20–C22": 1.5, "C22–C25": 1.55, "Ru1–C28": 2.35, "C25–C28": 1.5, "Ru1–C30": 2.24, "C28–C30": 1.41, "C30–C32": 1.52, "C18–C35": 1.52, "C32–C35": 1.53}, "bader_charge_e": -0.34, "bader_charges_e": {"Ru1": 0.76, "C2": -0.11, "C5": -0.07, "C7": -0.12, "C10": -0.17, "C13": -0.09, "C15": -0.14, "C18": -0.11, "C20": -0.09, "C22": 0.05, "C25": 0.02, "C28": -0.27, "C30": -0.08, "C32": 0.04, "C35": 0.05}, "work_function_eV": {"the_layer_alone": 3.21, "with_it": 3.26}, "wavenumbers_cm-1": "716i 40 43 54 68 94 100 146 154 184 197 205 218 228 237 260 273 283 310 324 339 345 365 391 400 420 443 451 498 552 563 569 608 661 695 755 767 779 785 812 818 829 846 860 872 876 892 906 912 919 924 938 955 963 973 980 981 1000 1011 1012 1037 1088 1146 1160 1191 1194 1200 1204 1208 1214 1223 1235 1272 1292 1295 1302 1314 1343 1385 1391 1395 1414 1426 1434 1453 1455 1458 1464 1486 1488 2453 2661 2865 2874 2919 2927 2954 2961 2982 3004 3015 3018 3026 3026 3030 3034 3044 3094 3096 3102 3114", "to_the_nearest_spectators_Å": ["H33–H(l) 2.23", "C10–H(l) 2.36", "C10–H(l) 2.52"], "structure_Å": "Ru1 0.00 0.00 4.59; C2 1.55 1.24 5.65; H3 2.30 0.57 6.06; H4 1.95 2.12 5.14; C5 0.27 1.35 6.25; H6 -0.29 2.28 6.13; C7 -0.40 0.21 6.75; H8 -1.43 0.33 7.08; H9 0.15 -0.57 7.29; C10 -0.96 1.70 3.60; H11 -0.82 1.53 2.53; H12 -0.75 2.71 3.97; C13 -1.94 0.94 4.31; H14 -2.36 1.35 5.24; C15 -2.17 -0.41 3.99; H16 -2.79 -1.00 4.67; H17 -2.12 -0.77 2.96; C18 1.28 -1.70 5.28; H19 1.52 -1.54 6.33; C20 -0.01 -2.16 4.96; H21 -0.71 -2.37 5.78; C22 -0.28 -2.93 3.69; H23 0.20 -3.93 3.73; H24 -1.36 -3.12 3.61; C25 0.19 -2.20 2.41; H26 1.05 -2.76 1.95; H27 -0.70 -2.39 1.73; C28 0.47 -0.72 2.41; H29 -0.78 -0.10 1.26; C30 1.58 -0.09 3.00; H31 1.78 0.93 2.64; C32 2.82 -0.81 3.50; H33 3.41 -1.14 2.62; H34 3.44 -0.08 4.06; C35 2.48 -2.00 4.39; H36 2.29 -2.89 3.78; H37 3.35 -2.25 5.03; Ru(s) -0.84 -2.34 -0.20; Ru(s) 0.49 -0.07 0.02; Ru(s) -2.22 -0.06 -0.06; H(l) 4.57 0.72 2.20; H(l) -2.25 3.10 2.19; H(l) 0.53 3.18 2.20"}}, "notes": ["Ru(CH2CHCH2)2(cod)* is bound differently on the clean face (C to 2 Ru; H to 1 Ru; C to 1 Ru), so the two faces' values are of unlike states.", "In RPBE the reactant lies above the free molecule at this structure, so barriers and rates from that state mean little there."], "doubts": ["Some of these results are doubtful; see the notes after them."], "notes_on_the_results": {"doubts": ["On PET-MAD 13 of 112 starts of Ru(CH2CHCH2)2(cod)* on the clean face broke up, so it may split as it lands. Its state is only the lowest that stayed whole."]}, "run_times": ["a search for a fragment's layers with the learned potential PET-MAD (162 atoms): 2,599 s on 16 vCPUs (AMD EPYC).", "anneals by molecular dynamics, and relaxations with a learned potential, and not DFT (124 atoms): 93 s on one shared H100.", "relaxations with a learned potential, and not DFT (124 atoms): 1 s on one shared H100.", "rev-vdW-DF2 relaxation of a slab in our DFT code, 4 runs (124 atoms): 105 to 121 s each on 16 vCPUs (AMD EPYC).", "rev-vdW-DF2 single point on a slab in our DFT code, with a search for lower electronic states, 3 runs (124 atoms): 66 to 900 s each on 16 vCPUs (AMD EPYC).", "a search for a fragment's poses with the learned potential PET-MAD (137 atoms): 1,658 s on 16 vCPUs (Intel Xeon).", "a search for a step's saddles with the learned potential PET-MAD, 2 runs (137 to 161 atoms): 3,043 to 3,453 s each on 16 vCPUs (AMD EPYC, Intel Xeon).", "a search for a fragment's poses among spectators with the learned potential PET-MAD (161 atoms): 427 s on 16 vCPUs (Intel Xeon).", "rev-vdW-DF2 search for a saddle and its ends in our DFT code, with the learned potential PET-MAD choosing the steps (161 atoms): 1,970 s on 16 vCPUs (AMD EPYC).", "r²SCAN+rVV10 single point on a slab in our DFT code, with a search for lower electronic states, 2 runs (124 to 161 atoms): 358 to 997 s each on 16 vCPUs (AMD EPYC, Intel Xeon).", "optB88-vdW single point on a slab in our DFT code, with a search for lower electronic states, 2 runs (124 to 161 atoms): 111 to 158 s each on 16 vCPUs (AMD EPYC).", "RPBE single point on a slab in our DFT code, with a search for lower electronic states, 2 runs (124 to 161 atoms): 78 to 130 s each on 16 vCPUs (AMD EPYC).", "a run of our DFT code that needed more memory (161 atoms): 399 s on 16 vCPUs (AMD EPYC).", "rev-vdW-DF2 single point on a slab in our DFT code, with a search for lower electronic states (161 atoms): 1,215 s on 32 vCPUs (Intel Xeon).", "rev-vdW-DF2 force constants of an adsorbate by finite differences in our DFT code, 7 runs (161 atoms): 1,272 to 4,409 s each on 16 vCPUs (AMD EPYC, Intel Xeon)."]}